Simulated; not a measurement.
{"formula": "C24H30N4NiO2", "space_group": "P-1", "property": "refractive index and optical absorption", "method": {"name": "r²SCAN+rVV10 by independent particles, moved to HSE06's gap, without excitons, local fields, phonons or spin–orbit coupling", "program": "dft"}, "notes": ["The onsets rest on HSE06's gap, which is too narrow in such crystals, and leave out excitons, which lower a real edge and so take back much of that error, or reverse it. In our two tests, that gap lay 0.3 and 0.4 eV above the measured edge of absorption.", "Coordinates of k are in the reciprocal axes of the conventional cell.", "The remaining notes are on the crystal's structure and ground state.", "In a crystal of molecules, the gap in r²SCAN+rVV10 was typically 35 to 45% narrower than by G₀W₀ in our tests."], "caution": "Some of these results are doubtful; see the notes after them.", "structure": {"cell": {"a": 5.976, "b": 9.232, "c": 10.243, "alpha": 81.23, "beta": 77.52, "gamma": 82.41}, "sites": [["N", "2i", 0.2381, 0.8419, 0.0117], ["N", "2i", 0.3857, 0.8009, 0.8938], ["H", "2i", 0.01, 0.6572, 0.9684], ["H", "2i", 0.0754, 0.4893, 0.5922], ["H", "2i", 0.0935, 0.1744, 0.5108], ["H", "2i", 0.1307, 0.4885, 0.1728], ["H", "2i", 0.1954, -0.0115, 0.564], ["H", "2i", 0.222, 0.7282, 0.3391], ["H", "2i", 0.2749, 0.1801, 0.2093], ["H", "2i", 0.3448, 0.1333, 0.5825], ["H", "2i", 0.3389, 0.2693, 0.8987], ["H", "2i", 0.4246, 0.6231, 0.4992], ["H", "2i", 0.3763, 0.0678, 0.0808], ["H", "2i", 0.4358, 0.2307, 0.3619], ["H", "2i", 0.4703, 0.0192, 0.2362], ["H", "2i", 0.46, 0.399, 0.9638], ["H", "2i", 0.5098, 0.5954, 0.2138], ["Ni", "1a", 0, 0, 0], ["C", "2i", 0.0221, 0.568, 0.7853], ["C", "2i", 0.032, 0.1111, 0.7258], ["C", "2i", 0.1005, 0.6502, 0.8656], ["C", "2i", 0.1359, 0.5564, 0.6529], ["C", "2i", 0.1664, 0.7931, 0.2526], ["C", "2i", 0.1727, 0.1021, 0.5866], ["C", "2i", 0.2971, 0.7711, 0.1244], ["C", "2i", 0.2984, 0.7243, 0.8144], ["C", "2i", 0.3312, 0.6304, 0.6018], ["C", "2i", 0.4123, 0.7133, 0.6804], ["C", "2i", 0.4246, 0.1113, 0.1626], ["C", "2i", 0.4877, 0.333, 0.8812], ["O", "2i", 0.1129, 0.0251, 0.8189]], "relaxed_in": "r²SCAN+rVV10", "starting_structure": "a measured one from the Crystallography Open Database"}, "values": {"refractive_index_at_long_wavelengths": 1.77, "electronic_permittivity": 3.13, "refractive_index_at_589_nm": 1.82, "refractive_index_at_589_nm_by_polarisation": {"at 25° from b": 1.73, "at 11° from a": 1.78, "at 29° from c": 1.96}, "birefringence_at_long_wavelengths": 0.202, "birefringence_at_589_nm": 0.234, "abbe_number": 18, "onset_of_direct_absorption_at_1_per_μm_eV": 3.46, "onset_above_band_gap_eV": 0.01, "onset_of_direct_absorption_at_10_per_μm_eV": 3.69, "direct_absorption_at_589_nm_per_μm": 0, "efficiency_of_an_ideal_solar_cell_0.5_μm_thick_by_direct_absorption_percent": 1.0}, "ground_state": {"method": "r²SCAN+rVV10", "program": "dft", "energy_above_hull_meV_per_atom": 182, "magnetic_order": "none"}, "notes_on_the_results": {"notes": ["The shift to HSE06's gap, of 1.39 eV, is probably set by d or f levels. It would then be false for the other transitions, and this spectrum far from the real one.", "Every transition is moved up by 1.39 eV, which makes the least direct gap 3.46 eV, as in HSE06. That is also its band gap, to within 0.02 eV.", "The transition across r²SCAN+rVV10's least direct gap, at a point near k = (0.11, 0.18, −0.41), is weak: its Kane energy 2|p|²/m is 0.03 eV, as a mean over polarisations. The first transition at that point whose mean Kane energy is 1 eV or more lies 1.92 eV higher.", "Some polarisation reaches 1 per μm at 3.46 eV, and at 4.29 eV all of them do, a spread of 0.83 eV. The first polarisation lies at 37° from b and the last at 30° from b, 56° apart. In between, the strongest absorption falls back to 0.03 per μm, at 3.61 eV.", "Up to 10 eV, the mean ε₂, smoothed by 0.1 eV, has 6 peaks, of which the lowest in energy and the most prominent are 1.4 at 3.8 eV, 1.8 at 4.8 eV, 4.6 at 5.5 eV and 2.6 at 7.5 eV.", "If this gap lies between the filled and the empty d levels of Ni, HSE06 may overstate it, since in pyrite it sets such levels over 1 eV farther apart than GW does (Zhang and Jiang, 2021, Front. Chem. 9, 747972). The onsets would then be too high, and the index too low.", "The remaining notes are on the crystal's structure and ground state.", "Its volume ends 6% smaller than in the measured structure from which it began. The calculation leaves out thermal and zero-point expansion."], "on_the_method": {"known_error": "In our test on pyrite, in which so large a shift was set by d levels, this method put the edge of absorption over 1 eV too high."}}, "run_times": {"this_property": ["HSE06 single point with band energies (61 atoms, 20 k-points, bands at 7 k-points): 31 s on 32 vCPUs (AMD EPYC).", "r²SCAN+rVV10 single point with independent-particle optics (61 atoms, 40 k-points, 231 bands, k·p interpolation between the k-points): 46 s on 16 vCPUs (AMD EPYC).", "r²SCAN+rVV10 single point with independent-particle optics (61 atoms, 40 k-points, 1 k-point for the optics, 82 empty bands): 37 s on 16 vCPUs (AMD EPYC).", "Together these used 39 vCPU-minutes."]}}